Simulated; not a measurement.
{"formula": "Fe2Co3Ir2", "space_group": "C2/m", "property": "orbital make-up of the electronic states", "method": {"name": "r²SCAN, with Löwdin's projections of the states", "program": "our DFT code", "known_error": "In our tests on 61 crystals, our DFT code and VASP agreed within 0.05 eV on a centre and 1 point on a share nine times in ten, but another choice of orbitals often changes a share by 10 to 60% of itself, and typically moves a centre by 0.1 eV, or by 0.3 for an early metal's d and 0.7 for a metal's p."}, "notes": ["Our DFT code projects the states on free atoms' orbitals, made orthogonal by Löwdin's method, and our own script averages over energy, so counts and shares are approximate.", "A shell's centre is the mean energy of the middle 80% of its filled states, over all its element's atoms, and its marks are the means around their 10% and 90% points. Its count includes its share of the bonds, so a formally empty shell has one too.", "Energies are from the Fermi level, and states are counted down to −12 eV. A shell may have gaps between its marks, so its centre is a mean and needn't be a level. Weight in a distant band can pull a mark far out, and the centre too.", "Densities of states are of both spins, and are converged to about 5%, except beside narrow peaks and in dips. Those at the Fermi level are averaged over about 0.1 eV, so beside a steep edge they take in its tail.", "The rest of the states lies in shells that aren't named, such as most elements' outer s, or in no orbital, as between the atoms. Most metals' empty p shells aren't projected on, so their neighbours' counts and shares take in part of that weight.", "These states are calculated without spin–orbit coupling, which would split Ir 5d.", "The remaining notes are on the crystal's structure and ground state.", "r²SCAN puts the magnetic metals Cr, Fe and Co too low in energy beside many of their compounds, so one that has been made can seem unstable, most of all where that element is among its competing phases.", "r²SCAN can give a metal moments that are too large, or that the real one lacks, and can choose the wrong order."], "caution": "The crystal's structure or ground state is in some doubt; see the notes after the results.", "values": {"filled_shells": {"Fe 3d": {"electrons_per_atom": 6.6, "centre_eV": -3.06, "lower_mark_eV": -5.4, "upper_mark_eV": -0.8}, "Co 3d": {"electrons_per_atom": 7.7, "centre_eV": -2.71, "lower_mark_eV": -4.9, "upper_mark_eV": -0.7}, "Ir 5d": {"electrons_per_atom": 8.0, "centre_eV": -3.57, "lower_mark_eV": -6.0, "upper_mark_eV": -0.7}}, "states_at_the_fermi_level_per_eV_per_atom": 0.8, "mean_states_per_eV_per_atom_in_ranges_from_the_fermi_level": {"−1.5 to 0 eV": 1.15, "−0.3 to 0 eV": 0.91, "0 to 0.3 eV": 0.76, "0 to 1.5 eV": 0.87}, "shares_at_the_fermi_level_percent": {"Co 3d": 43, "Ir 5d": 30, "Fe 3d": 18, "the rest": 9}, "states_at_the_fermi_level_per_eV_per_atom_of_its_element": {"Fe 3d": 0.51, "Co 3d": 0.79, "Ir 5d": 0.83}}, "structure": {"cell": {"a": 8.342, "b": 3.61, "c": 5.782, "beta": 97.65}, "sites": [["Fe", "4i", 0.4252, 0, 0.2688], ["Co", "2a", 0, 0, 0], ["Co", "4i", 0.2883, 0, 0.8642], ["Ir", "4i", 0.1415, 0, 0.4268]], "relaxed_in": "r²SCAN", "starting_structure": "a calculated one from the Alexandria database"}, "ground_state": {"method": "r²SCAN", "program": "our DFT code", "energy_above_hull_meV_per_atom": 127, "magnetic_order": "ferromagnetic", "kind_of_order_is_decided_in_this_method": false}, "notes_on_the_results": {"notes": ["Within 1.5 eV of the Fermi level the density of states, per eV and atom and averaged over about 0.1 eV, is highest (1.37) at −1.15 eV. Within 1.5 eV of the Fermi level it is lowest (0.74) at +0.15 eV.", "The remaining notes are on the crystal's structure and ground state.", "The magnetic order is undecided, since the lowest states are too close to rank with confidence."]}, "run_times": {"this_property": ["Our DFT code, r²SCAN single point with density of states (7 atoms, 726 k-points, 4,800-point k-mesh for the density of states, spin-polarised): 3.5 min on 16 vCPUs (Intel Xeon)."]}}